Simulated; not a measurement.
{"formula": "FeGe", "space_group": "P2_12_12_1", "property": "the elastic constants, and the bulk, shear and Young's moduli, in a hybrid", "method": {"name": "small strains in a hybrid, starting from the crystal as relaxed in r²SCAN0", "program": "dft", "run_in": "r²SCAN0", "in_general": "The crystal is strained slightly along each independent direction, in the hybrid that relaxed it and its own magnetic order. Each cell's atoms are relaxed on a coarse k-mesh, and r²SCAN's change of stress on a fine one corrects for that, except in a magnetic or correlated insulator, or where a strain nearly closes r²SCAN's gap. The moduli are Hill's means at 0 K. The DFT code relaxes the crystal and each strained cell's atoms, and gives the stresses. Our own scripts combine them and fit the constants.", "caveats": ["Those differ slightly, which adds to the error of any difference between the runs, and can by itself fail a check."]}, "caution": "Some of these results are doubtful; see the notes after them.", "values": {"bulk_modulus_in_GPa": null, "shear_modulus_in_GPa": null, "Young's_modulus_in_GPa": null}, "structure": {"cell": {"a": 4.705, "b": 4.851, "c": 4.93}, "sites": [["Fe", "4a", 0.1063, 0.1346, 0.0968], ["Ge", "4a", 0.0834, 0.6175, 0.9146]], "relaxed_in": "r²SCAN0", "starting_structure": "a measured one from the Crystallography Open Database"}, "notes_on_the_results": {"notes": ["There are no reliable elastic constants in r²SCAN0. A strained cell lies 4.4 meV per atom lower than it would if its stress were linear in the strain, so the stresses give no reliable elastic constants. That can happen where a strain lets an open shell's orbitals or spins settle into another state, or where the crystal is near an instability.", "A linear fit to the stresses all the same gives, in GPa, C₁₁ = 160, C₁₂ = 94.9, C₁₃ = 83.3, C₂₂ = 153, C₂₃ = 44.1, C₃₃ = 156, C₄₄ = 51.5, C₅₅ = 34.0, C₆₆ = 37.7 (atoms relaxed under strains of about 2%, x along a and y in the plane of a and b, averaged over magnetic domains). Hill's mean of those gives a bulk modulus of 99.7 GPa and a shear modulus of 39.4 GPa. These numbers may be far off, and don't count as results."]}, "run_times": {"this_calculation": ["r²SCAN relaxation in a fixed cell for the elastic constants, 9 runs (8 atoms, 2,028 k-points, spin-polarised): from 7.5 min (5 steps) to 70 min (7 steps) on 16 vCPUs, summing to 3.6 h.", "r²SCAN0 relaxation in a fixed cell for the elastic constants, 9 runs (8 atoms, 90 k-points, spin-polarised): from 8.0 min (4 steps) to 55 min (9 steps) on 16 vCPUs, summing to 3.8 h.", "r²SCAN single point for the elastic constants, 17 runs (8 atoms, spin-polarised): from 16 s (90 k-points) to 34 s (108 k-points) on 4 vCPUs, summing to 7.4 min.", "r²SCAN single point for the elastic constants, 9 runs (8 atoms, 2,028 k-points, spin-polarised): 2.1 to 8.4 min each on 16 vCPUs, summing to 38 min.", "r²SCAN0 single point for the elastic constants, 8 runs (8 atoms, 108 k-points, spin-polarised): 3.5 to 11 min each on 16 vCPUs (AMD EPYC), summing to 50 min.", "Together these used 141 vCPU-hours."]}}